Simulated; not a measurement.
{"formula": "Au6Sn2Bi", "space_group": "C2/c", "property": "Mössbauer parameters", "of": {"nucleus": "197Au"}, "method": {"name": "r²SCAN", "program": "dft", "known_error": "Those of linear gold(I) were 11 to 38% too small, and those of square-planar gold(III) up to 1.9 mm/s off, most of all where the measured one is near zero."}, "notes": ["Spin–orbit coupling is left out, which can move the gradients at and beside Au, Sn and Bi. In our tests it moved some heavy elements' by next to nothing, and Bi's in Bi₂Se₃ by over half."], "values": {"sites": {"Au1": {"isomer_shift_mm_per_s": null, "quadrupole_splitting_mm_per_s": 1.31, "Vzz_1e21_V_per_m2": 11.5, "asymmetry": 0.7, "Vzz_axis": "towards a neighbouring Au"}, "Au2": {"isomer_shift_mm_per_s": null, "quadrupole_splitting_mm_per_s": -1.12, "Vzz_1e21_V_per_m2": -10.3, "asymmetry": 0.37, "Vzz_axis": "at 28° to its shortest bond (to Sn)"}, "Au3": {"isomer_shift_mm_per_s": null, "quadrupole_splitting_mm_per_s": -1.2, "Vzz_1e21_V_per_m2": -11.0, "asymmetry": 0.41, "Vzz_axis": "at 49° to its shortest bond (to Sn)"}}}, "structure": {"cell": {"a": 11.645, "b": 9.378, "c": 7.883, "beta": 112.79}, "sites": [["Au", "8f", 0.0787, 0.0929, 0.4372], ["Au", "8f", 0.0981, 0.3339, 0.6656], ["Au", "8f", 0.1405, 0.212, 0.0335], ["Sn", "8f", 0.2294, 0.0422, 0.7963], ["Bi", "4e", 0, 0.3863, 0.25]], "relaxed_in": "r²SCAN", "starting_structure": "a calculated one from the Alexandria database"}, "ground_state": {"method": "r²SCAN", "program": "dft", "energy_above_hull_meV_per_atom": 62, "magnetic_order": "none"}, "notes_on_the_results": {"notes": ["The parameters are for atoms at rest. Velocities are for the γ ray of 77.3 keV. The splitting has the sign of eQVzz, for the ground level's tabulated quadrupole moment Q of +547 mb (Stone, IAEA, INDC(NDS)-0833, 2021). A site's number counts its element's sites in the structure's order.", "At Au1 the isomer shift comes out as +2.26 mm/s.", "At Au2 the isomer shift comes out as +1.52 mm/s.", "At Au3 the isomer shift comes out as +1.10 mm/s.", "By Löwdin's projections in the DFT code, Au1's d orbitals hold 9.70 electrons, and dxy + dx²−y² − (dxz + dyz)/2 − dz² is −0.09, with z along the axis of Vzz; Au2's d orbitals hold 9.72 electrons, and dxy + dx²−y² − (dxz + dyz)/2 − dz² is +0.04, with z along the axis of Vzz; Au3's d orbitals hold 9.72 electrons, and dxy + dx²−y² − (dxz + dyz)/2 − dz² is 0.00, with z along the axis of Vzz. These counts move charge from anions to cations, so they compare only between sites with like neighbours, and to about 0.03 electron. A positive imbalance makes Vzz more positive, but uneven p orbitals, which aren't counted, often outweigh it.", "The isomer shift is against a source in Pt, from the density at the nucleus by a straight line that is fitted to the measured shifts of 12 sites. It misses those by nearly a fifth of their range, so the shift isn't given as a value."]}, "run_times": {"this_property": ["r²SCAN single point with electric field gradients (18 atoms, 480 k-points): 3.2 min on 16 vCPUs (Intel Xeon).", "r²SCAN single point with electric field gradients on a coarser k-mesh as a check (18 atoms, 245 k-points): 92 s on 16 vCPUs (Intel Xeon).", "r²SCAN single point (18 atoms, 245 k-points): 79 s on 16 vCPUs (Intel Xeon).", "Together these used 97 vCPU-minutes."]}}